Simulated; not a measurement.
{"formula": "KLi2Bi3S6", "space_group": "C2/m", "property": "spin–orbit splittings at the band edges", "method": {"name": "r²SCAN with spin–orbit coupling", "program": "dft", "known_error": "In our tests on 11 semiconductors with no atom heavier than tellurium, r²SCAN's split-off energies were typically 5% under the measured ones (in Carrier and Wei, arXiv:cond-mat/0403409), while its gaps are usually too narrow, and its spin splittings have had only one test against measurement (Sakano et al., arXiv:1205.3005)."}, "notes": ["The bands, and so the gap, were made self-consistent with spin–orbit coupling, with no atom moved.", "The crystal has an inversion, which with time reversal keeps every level twofold, so no band's spins are split.", "Coordinates of k are in the reciprocal axes of the conventional cell.", "The remaining notes are on the crystal's structure and ground state.", "Without spin–orbit coupling, the gap in r²SCAN of a compound of Pb, Bi or Po can be far wider than the real one, as it is in PbTe and Bi₂Te₃.", "With spin–orbit coupling a gap in r²SCAN is usually too narrow, so it needn't be nearer the real one than the gap without."], "values": {"r²SCAN_gap_without_the_coupling_eV": 1.6, "r²SCAN_gap_with_the_coupling_eV": 1.05, "valence_top_at": "near k = (0, 0.22, 0)", "conduction_bottom_at": "zone-boundary point k = (1, 0, −0.5)", "valence_spin_splitting_meV": 0, "valence_spin_splitting_coefficient_α_eV_Å": 0, "conduction_spin_splitting_meV": 0, "conduction_spin_splitting_coefficient_α_eV_Å": 0}, "structure": {"cell": {"a": 17.369, "b": 4.048, "c": 8.467, "beta": 102.37}, "sites": [["K", "2a", 0, 0, 0], ["Li", "4i", 0.3362, 0, 0.712], ["Bi", "2c", 0, 0, 0.5], ["Bi", "4i", 0.3325, 0, 0.1711], ["S", "4i", 0.1697, 0, 0.6124], ["S", "4i", 0.178, 0, 0.102], ["S", "4i", 0.4844, 0, 0.7198]], "relaxed_in": "r²SCAN", "starting_structure": "a calculated one from the Alexandria database"}, "ground_state": {"method": "r²SCAN", "program": "dft", "energy_above_hull_meV_per_atom": 28, "magnetic_order": "none"}, "notes_on_the_results": {"notes": ["Without the coupling, neither edge is a threefold level that lies clear of the other bands, so no split-off energy is given."]}, "run_times": {"this_property": ["r²SCAN+SOC single point with band energies (12 atoms, 36 k-points, with a search for the band edges over many further k-points): 5 s on 16 vCPUs (AMD EPYC)."]}}